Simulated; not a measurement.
{"formula": "C5H3ClCuN2O2", "space_group": "Pc", "property": "one free layer's structure and bands, and the energy to peel it off the crystal", "method": {"name": "r²SCAN+rVV10, with HSE06 for the gap that is marked so", "program": "dft", "known_error": "Layers with moments or a Hubbard U are all but untested against measurement, and in our tests of r²SCAN+rVV10 on others its exfoliation energies lay within the wide scatter of measurements for three crystals and 35% under the one measurement for a fourth, the gaps of 11 monolayers were on average a fifth narrower than tunnelling spectra give on a substrate (which itself narrows them), and the ionisation energies of three dichalcogenides were within 0.15 eV of the usual values on a substrate, so that with the narrow gaps their affinities came out 0.4 to 0.6 eV too large, while wide-gap BN's ionisation energy was 1.5 eV too small. Those tests were all without HSE06."}, "notes": ["Here k is in the reciprocal vectors of the layer's cell.", "The layer's values leave out spin–orbit coupling.", "The free layer keeps the order of spins that it has within the crystal, and no other was tried.", "The shortest contact between the crystal's layers is O–H.", "The layer was relaxed with about 14 Å of vacuum between its images, keeping its symmetry, and wasn't tested for distortions or unstable vibrations. Its cell is converged to about 0.3% by its stress, with any steps made between relaxations in fixed cells.", "The space group and the ground state are the bulk crystal's, as are the sizes of the errors in the later notes, though their warnings about the method hold for the layer too.", "The remaining notes are on the crystal's structure and ground state.", "Another structure of this formula may hold other molecules, as an isomer does, and then isn't a form of the same compound.", "r²SCAN binds monovalent Cu in oxides too weakly against divalent Cu and the metal, by about 0.1 eV for each Cu atom in our test against measurement. So it makes Cu₂O unstable against CuO and Cu, though the real one is stable. r²SCAN binds monovalent Cu in halides too weakly against divalent Cu and the metal, by 0.3 to 0.5 eV for each Cu atom in our tests against measurement. So it makes the real CuCl, CuBr and CuI unstable, and halides with less Cu too stable.", "Without a U, the gap in r²SCAN+rVV10 of a compound with moments on an open d shell can be several times too narrow.", "r²SCAN+rVV10 can choose the wrong magnetic order, or give one to a crystal that really has none."], "caution": "Some of these results are doubtful; see the notes after them.", "values": {"exfoliation_energy_meV_per_Å2": 18.8, "exfoliation_energy_meV_per_atom": 21, "layer_band_gap_eV": 1.61, "layer_gap_is_direct": null, "layer_least_direct_gap_eV": 1.63, "layer_least_direct_gap_at": "a point near k = (0.24, −0.44)", "layer_band_gap_hse06_eV": 3.4, "layer_ionisation_energy_eV": 6.36, "layer_electron_affinity_eV": 4.75, "layer_magnetic_order": "antiferromagnetic", "layer_thickness_between_outermost_nuclei_Å": 9.78, "layer_strain_when_freed_percent": {"least": -4.6, "greatest": 3.2}, "layer_spacing_in_the_crystal_Å": 10.37, "shortest_contact_between_layers_Å": 2.27}, "structure": {"free_layer": {"layer_group_in_its_standard_setting": "p11a", "cell": {"a": 6.585, "b": 9.865, "gamma": 106.81}, "columns": ["element", "x", "y", "height_Å", "moment_within_its_sphere_μB"], "atoms": [["Cu", 0.5428, 0.5248, -2.943, -0.64], ["Cu", 0.0021, 0.0009, -2.181, 0.63], ["Cu", 0.0021, 0.5009, 2.181, -0.63], ["Cu", 0.5428, 0.0248, 2.943, 0.64], ["C", 0.3611, 0.7544, -3.962, 0.0], ["C", 0.2532, 0.8545, -3.734, 0.0], ["C", 0.1657, 0.2558, -3.504, 0.0], ["C", 0.8768, 0.3757, -3.131, 0.0], ["C", 0.9586, 0.2631, -2.934, -0.01], ["C", 0.2732, 0.6676, -1.851, 0.0], ["C", 0.5916, 0.2658, -1.82, 0.0], ["C", 0.6712, 0.1505, -1.644, 0.0], ["C", 0.1681, 0.7678, -1.618, 0.0], ["C", 0.2913, 0.5625, -0.815, 0.0], ["C", 0.2913, 0.0625, 0.815, 0.0], ["C", 0.1681, 0.2678, 1.618, 0.0], ["C", 0.6712, 0.6505, 1.644, 0.0], ["C", 0.5916, 0.7658, 1.82, 0.0], ["C", 0.2732, 0.1676, 1.851, 0.0], ["C", 0.9586, 0.7631, 2.934, 0.01], ["C", 0.8768, 0.8757, 3.131, 0.0], ["C", 0.1657, 0.7558, 3.504, 0.0], ["C", 0.2532, 0.3544, 3.734, 0.0], ["C", 0.3611, 0.2544, 3.962, 0.0], ["O", 0.2852, 0.3605, -4.057, 0.01], ["O", 0.2025, 0.1362, -3.335, 0.07], ["O", 0.3927, 0.4769, -1.191, -0.05], ["O", 0.2123, 0.0666, -0.301, 0.01], ["O", 0.2123, 0.5666, 0.301, -0.01], ["O", 0.3927, 0.9769, 1.191, 0.05], ["O", 0.2025, 0.6362, 3.335, -0.07], ["O", 0.2852, 0.8605, 4.057, -0.01], ["N", 0.3706, 0.6622, -3.013, -0.06], ["N", 0.6917, 0.3762, -2.576, -0.06], ["N", 0.1593, 0.8611, -2.563, 0.05], ["N", 0.853, 0.1499, -2.209, 0.05], ["N", 0.853, 0.65, 2.209, -0.05], ["N", 0.1593, 0.3611, 2.563, -0.05], ["N", 0.6917, 0.8762, 2.576, 0.06], ["N", 0.3706, 0.1622, 3.013, 0.06], ["H", 0.4429, 0.7492, -4.89, 0.0], ["H", 0.2441, 0.9312, -4.486, 0.0], ["H", 0.9561, 0.4647, -3.758, 0.0], ["H", 0.446, 0.2678, -1.341, 0.0], ["H", 0.589, 0.0596, -1.048, 0.0], ["H", 0.0921, 0.7733, -0.67, 0.0], ["H", 0.0921, 0.2733, 0.67, 0.0], ["H", 0.589, 0.5596, 1.048, 0.0], ["H", 0.446, 0.7678, 1.341, 0.0], ["H", 0.9561, 0.9647, 3.758, 0.0], ["H", 0.2441, 0.4312, 4.486, 0.0], ["H", 0.4429, 0.2492, 4.89, 0.0], ["Cl", 0.7697, 0.6381, -4.495, -0.09], ["Cl", 0.7436, 0.8446, -1.077, 0.08], ["Cl", 0.7436, 0.3446, 1.077, -0.08], ["Cl", 0.7697, 0.1381, 4.495, 0.09]], "relaxed_in": "r²SCAN+rVV10"}, "bulk_crystal": {"cell": {"a": 6.897, "b": 10.375, "c": 9.583, "beta": 107.2}, "sites": [["Cu", "2a", 0, 0.2078, 0], ["Cu", "2a", 0.4452, 0.2798, 0.4653], ["C", "2a", 0.0453, 0.2732, 0.7296], ["C", "2a", 0.1249, 0.2929, 0.6149], ["C", "2a", 0.33, 0.1624, 0.8559], ["C", "2a", 0.4089, 0.1804, 0.739], ["C", "2a", 0.6079, 0.3711, 0.2204], ["C", "2a", 0.6921, 0.0766, 0.4354], ["C", "2a", 0.7117, 0.1755, 0.327], ["C", "2a", 0.7265, 0.3507, 0.1271], ["C", "2a", 0.8307, 0.1558, 0.2361], ["C", "2a", 0.8438, 0.3241, 0.7316], ["O", "2a", 0.5815, 0.1102, 0.5149], ["O", "2a", 0.7285, 0.3726, 0.6197], ["O", "2a", 0.7776, 0.0287, 0.9391], ["O", "2a", 0.8057, 0.3118, 0.8535], ["N", "2a", 0.1492, 0.2095, 0.8503], ["N", "2a", 0.3082, 0.2468, 0.6205], ["N", "2a", 0.6021, 0.2831, 0.3196], ["N", "2a", 0.8382, 0.2443, 0.1367], ["H", "2a", 0.0448, 0.3491, 0.5202], ["H", "2a", 0.4117, 0.1087, 0.9523], ["H", "2a", 0.5536, 0.1397, 0.7419], ["H", "2a", 0.5173, 0.4572, 0.2135], ["H", "2a", 0.7295, 0.4204, 0.0443], ["H", "2a", 0.9195, 0.069, 0.2427], ["Cl", "2a", 0.2389, 0.0991, 0.1644], ["Cl", "2a", 0.2608, 0.4553, 0.3769]], "relaxed_in": "r²SCAN+rVV10", "starting_structure": "a measured one from the Crystallography Open Database"}}, "ground_state": {"method": "r²SCAN+rVV10", "program": "dft", "energy_above_hull_meV_per_atom": 222, "magnetic_order": "antiferromagnetic", "kind_of_order_is_decided_in_this_method": false}, "notes_on_the_results": {"notes": ["The layer's gap comes out indirect, with its valence top at k = (0, 0.5) and its conduction bottom at k = (0.5, −0.5), but by under 0.1 eV, too little for the method to settle.", "In HSE06, by the DFT code, at the same positions and without spin–orbit coupling, the layer's gap is 3.40 eV. The crystal's gap in HSE06 is 3.45 eV.", "The remaining notes are on the crystal's structure and ground state.", "Another structure of this formula, a measured one (COD 4305661) in space group Pbcm, lies 22 meV per atom below the crystal.", "The magnetic order is undecided, since the lowest states are too close to rank with confidence.", "The gap depends on the order: in r²SCAN+rVV10 and on the same k-points, another state, with a net moment of 0.5 μB per formula unit, has a gap that is 0.06 eV narrower."]}, "run_times": {"this_property": ["r²SCAN+rVV10 single point, 12 runs (56 atoms, spin-polarised): from 55 s to 99 s (both of those: 36 k-points) on 16 vCPUs, summing to 14 min.", "r²SCAN+rVV10 relaxation in a fixed cell, 11 runs (56 atoms, spin-polarised): from 71 s (12 k-points, cell with vacuum, 6 steps) to 3.6 min (12 k-points, cell with vacuum, 8 steps) on 16 vCPUs, summing to 23 min.", "r²SCAN+rVV10 single point with band energies, 2 runs (56 atoms, 12 k-points, spin-polarised, cell with vacuum): 3.1 min (bands at 44 k-points) and 4.3 min (bands at 68 k-points) on 16 vCPUs (AMD EPYC).", "HSE06 single point with band energies, 2 runs (56 atoms, spin-polarised): 2.3 min (6 k-points, bands at 3 k-points, cell with vacuum) and 4.0 min (12 k-points, bands at 5 k-points) on 32 vCPUs.", "Together these used 15 vCPU-hours."]}}